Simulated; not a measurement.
{"formula": "CeRu2P2", "space_group": "I4/mmm", "property": "surface energy and work function", "of": {"face": "(1 0 3)", "termination": "Ru, with P at 0.35 Å beneath it as cut"}, "method": {"name": "r²SCAN on a slab", "program": "dft", "known_error": "In our r²SCAN tests on four faces of Fe and Ni, work functions were 0.25 to 1.0 eV too low, and Fe's mean surface energy matched measurement; other magnets' are untested."}, "notes": ["The slab was started in the crystal's magnetic order, and no other was tried at the face.", "Its f electrons can settle in other orbitals than the crystal's, which isn't checked directly. In our tests that moved a metal's surface energy by about 0.1 J/m², and made an oxide's far too high.", "The surface stress is rough: in our test on one face of a metal, it went from 0.8 to 1.9 N/m with the mesh and the thickness.", "The moments are sizes, for each element's outermost atoms, however deep those lie. Each is within a sphere whose radius is about 0.4 of its atom's shortest bond, so a change in that bond at the face changes the value by that alone.", "The slab is bare and stoichiometric. A learned potential (PET-OMat) chose its cut and starting positions, from which r²SCAN relaxed it. A reconstruction may have been missed, and no other thickness was tried.", "The remaining notes are on the crystal's structure and ground state.", "r²SCAN leaves the 4f electron of trivalent Ce at the Fermi level, which can make an insulator a metal. A partly filled 4f shell has several states in r²SCAN, and a calculation can end in one that is up to 0.1 eV per atom above the lowest.", "r²SCAN can give a metal moments that are too large, or that the real one lacks, and can choose the wrong order."], "caution": "Some of these results are doubtful; see the notes after them.", "structure": {"cell": {"a": 4.059, "c": 9.802}, "sites": [["Ce", "2a", 0, 0, 0], ["Ru", "4d", 0, 0.5, 0.25], ["P", "4e", 0, 0, 0.3714]], "relaxed_in": "r²SCAN", "starting_structure": "a calculated one from the Materials Project", "slab": {"atoms": 25, "thickness_A": 12.7, "surface_cell": {"a": 4.06, "b": 8.08, "gamma": 104.6}}}, "values": {"surface_energy_J_per_m2": 1.29, "work_function_eV": 3.56, "tensile_surface_stress_averaged_over_directions_N_per_m": -1.0, "outer_atoms_move_out_from_slab_middle_A": {"Ru": -0.43}, "moment_within_spheres_of_topmost_atoms_μB": {"Ce": 0.89}, "their_moment_within_spheres_in_the_crystal_μB": {"Ce": 0.71}}, "ground_state": {"method": "r²SCAN", "program": "dft", "energy_above_hull_meV_per_atom": 0, "magnetic_order": "ferromagnetic", "kind_of_order_is_decided_in_this_method": false}, "notes_on_the_results": {"notes": ["Those differ slightly, which adds to the error of any difference between the runs, and can by itself fail a check.", "The cut breaks 18.9 Ce–Ru (3.18 Å), 12.6 Ce–P (3.14 Å), 6.3 Ru–P (2.35 Å), 6.3 Ru–Ru (2.87 Å) and 3.2 P–P (2.52 Å) bonds per nm², for the two new faces together.", "The remaining notes are on the crystal's structure and ground state.", "Learned potentials relaxed some other structures of this formula and put them higher, and DFT didn't calculate them, so one may still be lower.", "The magnetic order is undecided, since the lowest states are too close to rank with confidence."]}, "run_times": {"this_property": ["The learned potential PET-OMat, first guess at the structure, which DFT may not use (5 atoms): 9 s on 4 vCPUs (AMD EPYC).", "The learned potential PET-OMat, screening and relaxations of candidate slabs, 3 runs (at most 96 atoms): from 29 s (1 face) to 2.1 min (13 faces) on 16 vCPUs, summing to 3.2 min.", "r²SCAN relaxation in a fixed cell, 2 runs (spin-polarised, cell with vacuum): 3.0 min (15 atoms, 81 k-points, 6 steps) and 9.6 min (30 atoms, 49 k-points, 5 steps) on 16 vCPUs (AMD EPYC).", "r²SCAN single point (15 atoms, 196 k-points, spin-polarised, cell with vacuum): 2.3 min on 16 vCPUs (AMD EPYC).", "r²SCAN single point (30 atoms, 100 k-points, spin-polarised, cell with vacuum): 50 min on 32 vCPUs (Intel Xeon).", "r²SCAN single point, 5 runs (spin-polarised): from 11 s (5 atoms, 14×14×14 k-mesh) to 2.2 min (25 atoms, 98 k-points, cell with vacuum) on 16 vCPUs (AMD EPYC), summing to 4.2 min.", "r²SCAN single point (5 atoms, 2,548 k-points, spin-polarised): 97 s on 4 vCPUs (AMD EPYC).", "r²SCAN relaxation in a fixed cell, 2 runs (spin-polarised, cell with vacuum): 46 s (15 atoms, 81 k-points, 6 steps) and 2.6 min (25 atoms, 45 k-points, 8 steps) on 16 vCPUs (AMD EPYC).", "Together these used 34 vCPU-hours.", "These runs were for 4 cuts of its faces together."]}}